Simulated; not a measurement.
{"formula": "Sc4Sb2AsP", "space_group": "P2/m", "property": "relaxed structure and formation energy", "method": {"name": "r²SCAN", "program": "dft", "known_error": "On compounds other than oxides and halides in our tests, it missed measured formation enthalpies by 0.06 eV per atom and volumes by 1.6% on average. Its competing phases and elements may have used any of our builds. Put on one zero, their energies agreed within 0.13 meV per atom in nine of ten, but about one magnetic run in fifty ended in another state."}, "notes": ["A learned potential took the relaxation's first steps, and DFT finished it. No distortion of lower symmetry was looked for, except any that an order of spins or orbitals brings, so the crystal may be unstable against one.", "The values with spin–orbit coupling rest on a further run, with no atom moved. All the others leave it out.", "The hull is built from a list of measured and predicted phases of these elements, in the same method. Most of those were relaxed by a learned potential and then loosely by DFT, which in a few left the potential's cell as it was.", "In our tests the cohesive energies of 22 transition metals missed by 0.4 eV per atom on average, and a compound carries its elements' errors in proportion.", "The states at the Fermi level are averaged over about 0.1 eV.", "A label such as Sc1 counts that element's sites, in the structure's order.", "Our list of phases has no other structure of this formula, so none was compared."], "structure": {"cell": {"a": 6.847, "b": 3.953, "c": 6.996, "beta": 109.06}, "sites": [["Sc", "2m", 0.2461, 0, 0.7262], ["Sc", "2n", 0.2624, 0.5, 0.276], ["Sb", "1a", 0, 0, 0], ["Sb", "1e", 0.5, 0.5, 0], ["As", "1f", 0, 0.5, 0.5], ["P", "1g", 0.5, 0, 0.5]], "relaxed_in": "r²SCAN", "before_relaxation": {"source": "a calculated one from the Alexandria database", "space_group": "P2/m", "cell": {"a": 6.845, "b": 3.94, "c": 7.024, "beta": 108.86}, "sites": [["Sc", "2m", 0.2461, 0, 0.7247], ["Sc", "2n", 0.264, 0.5, 0.278], ["Sb", "1a", 0, 0, 0], ["Sb", "1e", 0.5, 0.5, 0], ["As", "1f", 0, 0.5, 0.5], ["P", "1g", 0.5, 0, 0.5]]}}, "values": {"formation_energy_eV_per_atom": -1.352, "energy_above_hull_meV_per_atom": 29, "cohesive_energy_eV_per_atom": 4.78, "band_gap_eV": 0.0, "states_at_fermi_level_per_eV_per_atom": 0.16, "unenhanced_sommerfeld_coefficient_mJ_per_K2_per_mol_of_atoms": 0.37, "density_g_per_cm3": 4.91, "volume_Å3_per_atom": 22.37, "magnetic_order": "none", "formation_energy_with_spin_orbit_eV_per_atom": -1.354, "band_gap_with_spin_orbit_eV": 0.0, "states_at_fermi_level_with_spin_orbit_per_eV_per_atom": 0.16, "dimensions_of_bonding": 3, "is_polar": false, "nearest_neighbours_Å": {"Sc–P": 2.71, "Sc–As": 2.74, "Sc–Sb": 2.9}, "neighbours": {"Sc1": "1 P at 2.71 Å, 2 As at 2.74 Å and 3 Sb (2 at 2.90 and 1 at 2.94 Å)", "Sc2": "2 P at 2.71 Å, 1 As at 2.74 Å and 3 Sb (1 at 2.90 and 2 at 2.93 Å)", "Sb1": "6 Sc (4 at 2.93 and 2 at 2.94 Å) [octahedron, angles 85 to 95°]", "Sb2": "6 Sc at 2.90 Å [octahedron, angles 85 to 95°]", "As": "6 Sc at 2.74 Å [AsSc₆ octahedron, angles 86 to 94°]", "P": "6 Sc at 2.71 Å [PSc₆ octahedron, angles 86 to 94°]"}, "shortest_distances_of_other_pairs_Å": {"Sc–Sc": 3.71, "Sb–Sb": 3.95}, "lowest_mixture_of_other_formulas": [{"formula": "ScSb", "space_group": "Fm-3m", "share_of_atoms": 0.5, "formation_energy_eV_per_atom": -1.121, "structure_is_from": "the Materials Project"}, {"formula": "ScAs", "space_group": "Fm-3m", "share_of_atoms": 0.25, "formation_energy_eV_per_atom": -1.593, "structure_is_from": "the Materials Project"}, {"formula": "ScP", "space_group": "Fm-3m", "share_of_atoms": 0.25, "formation_energy_eV_per_atom": -1.693, "structure_is_from": "the Materials Project"}], "energy_above_that_mixture_meV_per_atom": 29}, "notes_on_the_results": {"notes": ["Through its 2 As and 1 P, Sc1 shares edges with 3 Sc, and corners with 9 Sc (Sc–P/As–Sc 92 to 180°). Through its 1 As and 2 P, Sc2 shares edges with 3 Sc, and corners with 9 Sc (Sc–P/As–Sc 92 to 180°). That count leaves out Sb.", "The formation energy is relative to hcp Sc (ferromagnetic in r²SCAN, unlike the real metal; the moments lower that metal by about 40 meV per Sc atom), rhombohedral Sb, black As (not its usual form) and black P (measured enthalpies usually start from red P or else from white P, which lies higher).", "No lower state came from starting with parallel spins.", "Its electrons could fill whole bands, but these overlap the next by at least 1.46 eV."]}, "run_times": {"relaxation_and_ground_state": ["The learned potential PET-MAD, first guess at the structure, which DFT may not use (8 atoms): 13 s on 4 vCPUs (AMD EPYC).", "r²SCAN single point, 4 runs (8 atoms): from 17 s (200 k-points, light settings) to 38 s (200 k-points, spin-polarised, light settings) on 4 vCPUs (Intel Xeon), summing to 1.9 min.", "r²SCAN single point (8 atoms, 480 k-points): 13 s on 16 vCPUs (Intel Xeon).", "r²SCAN relaxation (8 atoms, 240 k-points, 4 steps): 19 s on 16 vCPUs (Intel Xeon).", "r²SCAN single point with band energies (8 atoms, 250 k-points, bands at 354 k-points): 14 s on 16 vCPUs (Intel Xeon).", "r²SCAN single point with density of states (8 atoms, 120 k-points, 960-point k-mesh for the density of states): 17 s on 16 vCPUs (Intel Xeon).", "r²SCAN+SOC single point with density of states (8 atoms, 120 k-points, 960-point k-mesh for the density of states): 38 s on 16 vCPUs (Intel Xeon).", "Together these used 35 vCPU-minutes."]}}